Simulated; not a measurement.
{"formula": "Ti3CoZn2", "space_group": "P4/mmm", "property": "Bader charges", "method": {"name": "r²SCAN, with Bader's analysis of the density", "program": "our DFT code", "known_error": "In our tests on over 100 crystals, our DFT code's and VASP's mean charges of an element differed by 0.01 e in the median, and by about 0.3 e at most, in perchlorates, where our DFT code's match a calculation with all the electrons."}, "notes": ["Sites are numbered by element in the order of the structure's list, and are given only where an element's atoms differ by 0.05 e or more.", "A Bader charge is not an oxidation state: in a salt it's usually smaller, and in an alloy it also counts how the atoms share the space.", "Our own script averages the atoms' charges, and gives any maximum of the density on a bond between two like atoms of a non-metal or metalloid to those atoms.", "Electrons between the atoms, as in an electride, count as an atom's unless the density has a maximum there.", "The remaining notes are on the crystal's structure and ground state.", "r²SCAN puts the magnetic metals Cr, Fe and Co too low in energy beside many of their compounds, so one that has been made can seem unstable, most of all where that element is among its competing phases.", "r²SCAN can give a metal moments that are too large, or that the real one lacks, and can choose the wrong order."], "values": {"mean_charges_e": {"Ti": 1.16, "Co": -1.34, "Zn": -1.08}, "charges_of_unlike_sites_e": {"Ti1": 1.1, "Ti2": 1.19}, "mean_basin_volumes_Å3": {"Ti": 11.4, "Co": 17.3, "Zn": 18.6}}, "structure": {"cell": {"a": 3.042, "c": 9.567}, "sites": [["Ti", "1a", 0, 0, 0], ["Ti", "2g", 0, 0, 0.3485], ["Co", "1d", 0.5, 0.5, 0.5], ["Zn", "2h", 0.5, 0.5, 0.1763]], "relaxed_in": "r²SCAN", "starting_structure": "a calculated one from the Alexandria database"}, "ground_state": {"method": "r²SCAN", "program": "our DFT code", "energy_above_hull_meV_per_atom": 30, "magnetic_order": "ferrimagnetic"}, "run_times": {"this_property": ["Our DFT code, r²SCAN single point with Bader charges (6 atoms, 972 k-points, spin-polarised): 42 s on 4 vCPUs (AMD EPYC)."]}}